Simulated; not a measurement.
{"formula": "YRh3Ge2", "space_group": "P6_3/mmc", "property": "relaxed structure and formation energy", "method": {"name": "r²SCAN", "program": "dft", "known_error": "On alloys and other crystals with few anions or none in our tests, it missed measured formation enthalpies by 0.05 eV per atom and volumes by 1.5% on average. Its competing phases and elements may have used any of our builds. Put on one zero, their energies agreed within 0.13 meV per atom in nine of ten, but about one magnetic run in fifty ended in another state."}, "notes": ["A learned potential took the relaxation's first steps, and DFT finished it. No distortion of lower symmetry was looked for, except any that an order of spins or orbitals brings, so the crystal may be unstable against one.", "The hull is built from a list of measured and predicted phases of these elements, in the same method. Most of those were relaxed by a learned potential and then loosely by DFT, which in a few left the potential's cell as it was.", "In our tests the cohesive energies of 22 transition metals missed by 0.4 eV per atom on average, and a compound carries its elements' errors in proportion.", "The states at the Fermi level are averaged over about 0.1 eV.", "A label such as Rh1 counts that element's sites, in the structure's order.", "The formation energy is relative to hcp Y (ferromagnetic in r²SCAN, unlike the real metal; the moments lower that metal by about 40 meV per Y atom), fcc Rh and diamond Ge."], "structure": {"cell": {"a": 4.286, "c": 12.278}, "sites": [["Y", "2b", 0, 0, 0.25], ["Rh", "2a", 0, 0, 0], ["Rh", "4f", "1/3", "2/3", 0.1158], ["Ge", "4f", "1/3", "2/3", 0.5888]], "relaxed_in": "r²SCAN", "before_relaxation": {"source": "a calculated one from the Alexandria database", "space_group": "P6_3/mmc", "cell": {"a": 4.329, "c": 12.301}, "sites": [["Y", "2b", 0, 0, 0.25], ["Rh", "2a", 0, 0, 0], ["Rh", "4f", "1/3", "2/3", 0.1167], ["Ge", "4f", "1/3", "2/3", 0.5903]]}}, "values": {"formation_energy_eV_per_atom": -0.846, "energy_above_hull_meV_per_atom": 37, "cohesive_energy_eV_per_atom": 5.55, "band_gap_eV": 0.0, "states_at_fermi_level_per_eV_per_atom": 0.36, "unenhanced_sommerfeld_coefficient_mJ_per_K2_per_mol_of_atoms": 0.85, "density_g_per_cm3": 9.23, "volume_Å3_per_atom": 16.27, "magnetic_order": "none", "dimensions_of_bonding": 3, "is_polar": false, "nearest_neighbours_Å": {"Rh–Ge": 2.5, "Y–Rh": 2.97}, "neighbours": {"Y": "8 Rh (6 at 2.97 and 2 at 3.07 Å) and 6 Ge at 3.17 Å", "Rh1": "6 Ge at 2.70 Å, 6 Rh at 2.85 Å and 2 Y at 3.07 Å", "Rh2": "4 Ge (3 at 2.50 and 1 at 2.51 Å), 3 Rh at 2.85 Å and 3 Y at 2.97 Å", "Ge": "7 Rh (3 at 2.50, 1 at 2.51 and 3 at 2.70 Å) and 3 Y at 3.17 Å"}, "shortest_distances_of_other_pairs_Å": {"Ge–Ge": 3.3}, "lowest_mixture_of_other_formulas": [{"formula": "YRh6Ge4", "space_group": "P-6m2", "share_of_atoms": 0.423, "formation_energy_eV_per_atom": -0.78, "structure_is_by_analogy": true}, {"formula": "Y3Rh7Ge4", "space_group": "C2/m", "share_of_atoms": 0.359, "formation_energy_eV_per_atom": -0.919, "structure_is_from": "Alexandria"}, {"formula": "Y4Rh7Ge6", "space_group": "Im-3m", "share_of_atoms": 0.218, "formation_energy_eV_per_atom": -1.001, "structure_is_by_analogy": true}], "energy_above_that_mixture_meV_per_atom": 32}, "notes_on_the_results": {"notes": ["The crystal lies 37 meV per atom above another structure of this formula, one built by analogy with a form of YRh₃Si₂, in space group Imma. That structure has a formation energy of −0.883 eV per atom and 16.7 Å³ per atom, and is listed with 12 atoms in its primitive cell. On its own mesh of k-points, that structure's gap is zero in r²SCAN.", "No lower state came from starting with parallel or opposed spins."]}, "run_times": {"relaxation_and_ground_state": ["The learned potential PET-MAD, first guess at the structure, which DFT may not use (12 atoms): 15 s on 4 vCPUs (AMD EPYC).", "r²SCAN single point, 8 runs (12 atoms): from 10 s (192 k-points, light settings) to 61 s (576 k-points) on 4 vCPUs (Intel Xeon), summing to 3.5 min.", "r²SCAN single point, 3 runs (24 atoms, spin-polarised, light settings): from 22 s (128 k-points) to 30 s (96 k-points) on 16 vCPUs (Intel Xeon), summing to 76 s.", "r²SCAN relaxation, 2 runs (12 atoms): 14 s (243 k-points, 6 steps) and 20 s (576 k-points, 5 steps) on 16 vCPUs (Intel Xeon).", "r²SCAN single point with band energies (12 atoms, 324 k-points, bands at 120 k-points): 17 s on 16 vCPUs (Intel Xeon).", "Together these used 49 vCPU-minutes."]}}